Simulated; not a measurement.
{"formula": "Cs2NpV3F12", "space_group": "R-3m", "property": "relaxed structure and formation energy", "method": {"name": "r²SCAN+U (U = 1 eV on V)", "program": "dft", "known_error": "On oxides and halides with a U in our tests, it missed measured formation enthalpies by 0.03 eV per atom and volumes by 1% on average."}, "notes": ["A learned potential took the relaxation's first steps, and DFT finished it. No distortion of lower symmetry was looked for, except any that an order of spins or orbitals brings, so the crystal may be unstable against one.", "The values with spin–orbit coupling rest on a further run, with no atom moved and the spins started along c. All the others leave it out. With Pa to Cm we haven't tested the coupling's effect on the formation energy against measurement, and it can differ much between functionals and between programs.", "The hull is built from a list of measured and predicted phases of these elements, in the same method. Most of those were relaxed by a learned potential and then loosely by DFT, which in a few left the potential's cell as it was.", "The energies of the metals with a U, and of O₂, F₂ and Cl₂, each have a shift that is fitted to measured formation enthalpies.", "In our tests on fluorides of Cr and Co, the method favoured the metal's higher valence by about 0.2 eV per metal atom, which bears on the energy above the hull.", "A label such as F1 counts that element's sites, in the structure's order.", "The formation energy is relative to bcc Cs, α-Np, V's fitted energy and F₂'s fitted energy.", "Our list of phases has no other structure of this formula, so none was compared.", "A partly filled 5f shell has several states in r²SCAN, and a calculation can end in one that is up to 0.1 eV per atom above the lowest, with another gap and another ranking of the magnetic orders.", "The moments on neptunium are the spins alone, without the orbital moment, which opposes the spin and is usually as large or larger. The real moments on neptunium, and their order, may be quite different, or they may vanish.", "Neptunium has no stable isotope, so this crystal is radioactive.", "r²SCAN+U can choose the wrong magnetic order, or give one to a crystal that really has none."], "caution": "Some of these results are doubtful; see the notes after them.", "structure": {"cell": {"a": 7.683, "c": 17.563}, "sites": [["Cs", "6c", 0, 0, 0.3897], ["Np", "3a", 0, 0, 0], ["V", "9d", 0.5, 0, 0.5], ["F", "18h", 0.1227, 0.8773, 0.1523], ["F", "18h", 0.1657, 0.8343, 0.9494]], "relaxed_in": "r²SCAN+U (U = 1 eV on V)", "before_relaxation": {"source": "a calculated one from the Alexandria database", "space_group": "R-3m", "cell": {"a": 7.777, "c": 19.448}, "sites": [["Cs", "6c", 0, 0, 0.3935], ["Np", "3a", 0, 0, 0], ["V", "9d", 0.5, 0, 0.5], ["F", "18h", 0.1298, 0.8702, 0.1797], ["F", "18h", 0.1435, 0.8565, 0.9409]]}}, "values": {"formation_energy_eV_per_atom": -3.334, "energy_above_hull_meV_per_atom": 49, "band_gap_eV": 0.0, "states_at_fermi_level_per_eV_per_atom": 0.16, "unenhanced_sommerfeld_coefficient_mJ_per_K2_per_mol_of_atoms": 0.37, "density_g_per_cm3": 4.9, "volume_Å3_per_atom": 16.63, "magnetic_order": "ferromagnetic", "kind_of_order_is_decided_in_this_method": false, "net_moment_μB_per_formula_unit": 12.0, "formation_energy_with_spin_orbit_eV_per_atom": -3.319, "band_gap_with_spin_orbit_eV": 0.0, "states_at_fermi_level_with_spin_orbit_per_eV_per_atom": 0.32, "dimensions_of_bonding": 3, "is_polar": false, "nearest_neighbours_Å": {"V–F": 2.01, "Np–F": 2.38, "Cs–F": 2.92}, "neighbours": {"Cs": "9 F (3 at 2.92, 3 at 3.27 and 3 at 3.56 Å) [6 more F at 3.84 Å]", "Np": "6 F at 2.38 Å [6 more F at 3.13 Å]", "V": "6 F (4 at 2.01 and 2 at 2.04 Å) [VF₆ octahedron, angles 83 to 97°]", "F1": "2 V at 2.01 Å (146° apart) and 2 Cs at 3.27 and 3.56 Å", "F2": "1 V at 2.04 Å, 1 Np at 2.38 Å and 1 Cs at 2.92 Å"}, "shortest_distances_of_other_pairs_Å": {"Np–V": 3.67, "V–V": 3.84, "Cs–Cs": 3.87}, "lowest_mixture_of_other_formulas": [{"formula": "CsV2F6", "space_group": "Fd-3m", "share_of_atoms": 0.5, "formation_energy_eV_per_atom": -3.189, "structure_is_from": "our own calculations"}, {"formula": "CsVF3", "space_group": "P6_3/mmc", "share_of_atoms": 0.278, "formation_energy_eV_per_atom": -3.048, "structure_is_by_analogy": true}, {"formula": "NpF3", "space_group": "P6_3cm", "share_of_atoms": 0.222, "formation_energy_eV_per_atom": -4.234, "structure_is_by_analogy": true}], "energy_above_that_mixture_meV_per_atom": 49}, "notes_on_the_results": {"notes": ["The states at the Fermi level are averaged over about 0.1 eV. Its bands overlap so little that this average may be what gives it most of them, so they and the Sommerfeld coefficient are only rough.", "The crystal's relaxation moved far from the starting structure.", "Through its 6 F, Np shares corners with 6 V. Through its 6 F, V shares corners with 2 Np and 4 V (V–F–V 146°). That count leaves out Cs.", "The magnetic order is undecided, since the lowest states are too close to rank with confidence.", "Occupations of the d shells' natural orbitals, out of 1 for each spin, with U = 1 eV on V: V, majority 0.99 × 2, 0.71, 0.14 × 2 and minority 0.12 × 2, 0.05, 0.04 × 2.", "The electrons with a U may settle in several states, and this is the lowest that a search found in this cell.", "Any gap is under 0.05 eV, as the valence and conduction bands touch or nearly do. They are at most 0.01 eV apart. r²SCAN puts the filled 5f levels of neptunium too high and the empty ones too low, which can close a gap, and then makes its magnetic order unreliable.", "With spin–orbit coupling any gap is at most 0.02 eV.", "The crystal comes out as a metal with its U, which suits insulators: a U favours moments, and an order of charges or orbitals that would open a gap can be missed."]}, "run_times": {"relaxation_and_ground_state": ["The learned potential PET-OMat, first guess at the structure, which DFT may not use (18 atoms): 12 s on 4 vCPUs (AMD EPYC).", "r²SCAN+U single point, 8 runs (18 atoms, spin-polarised): from 36 s (3×3×3 k-mesh, light settings) to 99 s (4×4×4 k-mesh, light settings) on 4 vCPUs (Intel Xeon), summing to 9.3 min.", "r²SCAN+U single point, 15 runs (spin-polarised): from 29 s (18 atoms, 4×4×4 k-mesh, light settings) to 3.2 min (36 atoms, 200 k-points) on 16 vCPUs (Intel Xeon), summing to 20 min.", "r²SCAN+U search for the lowest filling of the orbitals, 2 runs (18 atoms, 2×2×2 k-mesh, spin-polarised, light settings): 28 s to 11 min each on 4 vCPUs (Intel Xeon).", "r²SCAN+U relaxation, 3 runs (18 atoms, spin-polarised): from 36 s (4×4×4 k-mesh, 2 steps) to 7.9 min (7×7×7 k-mesh, 12 steps) on 16 vCPUs (Intel Xeon), summing to 13 min.", "r²SCAN+U single point with band energies, 3 runs (18 atoms, 400 k-points, spin-polarised): from 88 s (bands at 16 k-points) to 2.5 min (bands at 102 k-points) on 16 vCPUs (Intel Xeon), summing to 5.7 min.", "r²SCAN+U single point with density of states (18 atoms, 4×4×4 k-mesh, 8×8×8 k-mesh for the density of states, spin-polarised): 32 s on 16 vCPUs (Intel Xeon).", "r²SCAN+U+SOC single point with density of states (18 atoms, 4×4×4 k-mesh, 8×8×8 k-mesh for the density of states): 5.2 min on 16 vCPUs (Intel Xeon).", "r²SCAN+U+SOC single point with band energies (18 atoms, 4×4×4 k-mesh, bands at 13 k-points): 3.7 min on 16 vCPUs (Intel Xeon).", "Together these used 14 vCPU-hours."]}}